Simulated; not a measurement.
{"formula": "BaSrZn10", "space_group": "Pmmm", "property": "Bader charges", "method": {"name": "r²SCAN, with Bader's analysis of the density", "program": "our DFT code", "known_error": "In our tests on over 100 crystals, our DFT code's and VASP's mean charges of an element differed by 0.01 e in the median, and by about 0.3 e at most, in perchlorates, where our DFT code's match a calculation with all the electrons."}, "notes": ["Sites are numbered by element in the order of the structure's list, and are given only where an element's atoms differ by 0.05 e or more.", "A Bader charge is not an oxidation state: in a salt it's usually smaller, and in an alloy it also counts how the atoms share the space.", "Our own script averages the atoms' charges, and gives any maximum of the density on a bond between two like atoms of a non-metal or metalloid to those atoms.", "Electrons between the atoms, as in an electride, count as an atom's unless the density has a maximum there."], "structure": {"cell": {"a": 4.221, "b": 5.575, "c": 9.658}, "sites": [["Ba", "1a", 0, 0, 0], ["Sr", "1g", 0, 0.5, 0.5], ["Zn", "1d", 0.5, 0, 0.5], ["Zn", "1f", 0.5, 0.5, 0], ["Zn", "2q", 0, 0, 0.3391], ["Zn", "2r", 0, 0.5, 0.1733], ["Zn", "4v", 0.5, 0.2559, 0.2577]], "relaxed_in": "r²SCAN", "starting_structure": "a calculated one from the Alexandria database"}, "values": {"mean_charges_e": {"Ba": 1.11, "Sr": 1.32, "Zn": -0.24}, "charges_of_unlike_sites_e": {"Zn1": -0.28, "Zn2": -0.28, "Zn3": -0.19, "Zn4": -0.18, "Zn5": -0.28}, "mean_basin_volumes_Å3": {"Ba": 25.7, "Sr": 18.9, "Zn": 18.3}}, "ground_state": {"method": "r²SCAN", "program": "our DFT code", "energy_above_hull_meV_per_atom": 54, "magnetic_order": "none"}, "run_times": {"this_property": ["Our DFT code, r²SCAN single point with Bader charges (12 atoms, 392 k-points): 14 s on 16 vCPUs (AMD EPYC)."]}}